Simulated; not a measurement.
{"formula": "Mg6Al7", "space_group": "R-3m", "property": "optical response and colour of a metal", "method": {"name": "r²SCAN", "program": "dft", "known_error": "In our tests on 21 metals, its reflectance near 633 nm missed the measured one by 4 percentage points in the median, but by 19 to 28 in copper, TiN and AuAl₂, and in an earlier test by 38 in VN."}, "notes": ["The spectrum is that of independent particles, without local fields or spin–orbit coupling. The free electrons' damping isn't calculated, but taken as 0.1 eV. The transitions between bands are smeared by 0.1 eV, and their lifetimes, which would smooth peaks and dips, are left out.", "A reflectance is a flat surface's at normal incidence, and the colour is that of its mirror reflection in daylight. They and ε are means over polarisations. The film is free-standing and has that mean ε, and the sunlight is AM1.5G. The sphere is far smaller than the wavelength, and a value for a range is a mean over photon energy.", "The lowest plasmon is taken as the first energy at which ε₁ rises through zero with an ε₂ under 2, or under 5 if that zero is sharp. The strongest peak of energy loss can lie far higher. Over 8 eV ε₁ often grazes zero, so the plasmon can be many eV wide, and another zero could have counted. Its energy hasn't been tested against measurement."], "values": {"unscreened_plasma_energy_of_free_electrons_eV": 6.59, "least_unscreened_plasma_energy_over_polarisations_eV": 5.43, "polarisation_of_plasmon_and_onset": "across c", "lowest_plasmon_eV": 13.67, "interband_onset_eV": null, "reflectance_percent": {"450 nm": 85, "550 nm": 86, "633 nm": 86, "650 nm": 86}, "permittivity_at_633_nm": {"ε1": -38, "ε2": 21}, "interband_ε2": {"0.5 eV": 205, "0.75 eV": 104, "1 eV": 78, "1.25 eV": 58, "1.5 eV": 42, "2 eV": 20, "3 eV": 6.7, "5 eV": 1.4}, "plasmonic_quality_−ε1/ε2_at_633_nm": 1.7, "colour_CIELAB": {"L*": 94, "a*": 0, "b*": 0, "C*": 0}, "sunlight_absorbed_by_an_opaque_piece_percent": 14, "daylight_through_a_10_nm_film_percent": 14, "width_of_hyperbolic_range_eV": 0.0, "absorption_of_a_small_sphere_in_water_um2_per_um3": {"400 to 700 nm": 5.1, "700 to 1350 nm": 1.4}, "mean_interband_ε2_from_800_to_2500_nm": 86}, "structure": {"cell": {"a": 5.403, "c": 29.415}, "sites": [["Mg", "6c", 0, 0, 0.1656], ["Mg", "6c", 0, 0, 0.3488], ["Mg", "6c", 0, 0, 0.4515], ["Al", "3a", 0, 0, 0], ["Al", "18h", 0.1653, 0.8347, 0.7424]], "relaxed_in": "r²SCAN", "starting_structure": "a calculated one from the Alexandria database"}, "ground_state": {"method": "r²SCAN", "program": "dft", "energy_above_hull_meV_per_atom": 4, "magnetic_order": "none"}, "notes_on_the_results": {"notes": ["The free electrons' plasma energy is 6.59 eV (7.1 across c and 5.4 along c). The plasmon is given for light polarised across c, where the crystal conducts best. With the transitions between bands, the lowest plasmon lies at 13.67 eV, where that polarisation's ε₁ rises through zero and ε₂, with the free electrons' part, is 0.05.", "For light polarised across c, the ε₂ of the transitions between bands is already over 1 at 0.3 eV, the lowest energy that is looked at, so no onset is given. A clear window, in which it stays under 1 just above the plasmon, is looked for only where the plasmon lies under 5 eV.", "At 633 nm, depending on the polarisation, it reflects 88% across c and 81% along c, a contrast of 7 points.", "The absorption of a small sphere of it in water has no strong, clear peak between 0.5 and 5 eV, but rises to 79 μm² per μm³ by 5 eV. The sphere's plasmon needs ε₁ near −3.5 and a small ε₂."]}, "run_times": {"this_property": ["r²SCAN single point with independent-particle optics (13 atoms, 256 k-points, 72 empty bands, k·p interpolation between the k-points): 13 min on 4 vCPUs (AMD EPYC)."]}}